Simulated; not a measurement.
{"formula": "InSnBi2", "space_group": "P4/mmm", "property": "Mössbauer parameters", "of": {"nucleus": "119Sn"}, "method": {"name": "r²SCAN+rVV10", "program": "dft", "known_error": "In our tests its isomer shifts missed 27 measured ones by 0.12 mm/s on average, and its splittings were typically a quarter off, and too large for tin(II)."}, "notes": ["The parameters are for atoms at rest. Velocities are for the γ ray of 23.87 keV. The splitting has the sign of eQVzz, for the excited level's tabulated quadrupole moment Q of −132 mb (Stone, IAEA, INDC(NDS)-0833, 2021).", "The isomer shift is against CaSnO₃ or SnO₂, from the density at the nucleus by a straight line that is fitted to the measured shifts of 27 sites. How well it ranks similar crystals hasn't been tested.", "Spin–orbit coupling is left out, which can move the gradients at and beside In, Sn and Bi. In our tests it moved some heavy elements' by next to nothing, and Bi's in Bi₂Se₃ by over half."], "caution": "The crystal's structure or ground state is in some doubt; see the notes after the results.", "structure": {"cell": {"a": 5.382, "c": 3.949}, "sites": [["In", "1a", 0, 0, 0], ["Sn", "1c", 0.5, 0.5, 0], ["Bi", "2e", 0, 0.5, 0.5]], "relaxed_in": "r²SCAN+rVV10", "starting_structure": "a calculated one from the Alexandria database"}, "values": {"sites": {"Sn": {"isomer_shift_mm_per_s": 2.95, "quadrupole_splitting_mm_per_s": 0.08, "Vzz_1e21_V_per_m2": -0.99, "asymmetry": 0, "Vzz_axis": "along c"}}}, "ground_state": {"method": "r²SCAN+rVV10", "program": "dft", "energy_above_hull_meV_per_atom": 161, "magnetic_order": "none"}, "notes_on_the_results": {"notes": ["By Löwdin's projections, Sn's valence shell holds 1.76 s and 2.25 p electrons, of which the p orbital along the axis of Vzz holds 0.76 electrons, and the two across it 0.74 each on average. These counts move charge from anions to cations, so they compare only between sites with like neighbours, and to about 0.03 electron. In our tests an imbalance of under 0.2 electron followed the gradient poorly. In a few test crystals an s electron was worth about +3.6 mm/s of shift, and a p electron −0.4.", "The remaining notes are on the crystal's structure and ground state.", "The crystal's relaxation moved far from the starting structure."]}, "run_times": {"this_property": ["r²SCAN+rVV10 single point with electric field gradients, 2 runs (4 atoms): 15 s (3,388 k-points) and 19 s (8,550 k-points) on 16 vCPUs (Intel Xeon).", "r²SCAN+rVV10 single point (4 atoms, 1,782 k-points): 26 s on 4 vCPUs (Intel Xeon).", "Together these used 11 vCPU-minutes."]}}